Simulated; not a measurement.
{"formula": "Na5CeS4", "space_group": "Immm", "property": "magnetic ground state among collinear orders", "method": {"name": "r²SCAN+rVV10", "program": "dft", "known_error": "On compounds of Ce, Yb and the actinides in our tests, it told rightly whether a magnet has a net moment or is an antiferromagnet in 29 of 41, and gave moments to 30 of 43 that have no magnetic order. Its competing phases and elements may have used any of our builds. Put on one zero, their energies agreed within 0.13 meV per atom in nine of ten, but about one magnetic run in fifty ended in another state."}, "notes": ["The moments are spins alone, and a site's is that within a sphere whose radius is about 0.4 of its atom's shortest bond.", "r²SCAN leaves the 4f electron of trivalent Ce at the Fermi level, which can make an insulator a metal. A partly filled 4f shell has several states in r²SCAN, and a calculation can end in one that is up to 0.1 eV per atom above the lowest.", "The moment on Ce is the spin alone, without the orbital moment, which opposes the spin and is usually larger."], "caution": "Some of these results are doubtful; see the notes after them.", "values": {"magnetic_order": "ferromagnetic", "kind_of_order_is_decided_in_this_method": false, "net_moment_μB_per_formula_unit": 1.0, "magnetisation_T": 0.047, "site_moments_μB": {"Ce": 1.0}, "list_of_orders": [{"order": "spins opposed in all of the Ce–Ce pairs at 4.27 Å, all at 7.57 Å and half at 8.78 Å", "energy_meV_per_magnetic_atom": -0.2}, {"order": "spins opposed in all of the Ce–Ce pairs at 4.27 Å, none at 7.57 Å and half at 8.78 Å", "energy_meV_per_magnetic_atom": -0.1}, {"order": "spins opposed in none of the Ce–Ce pairs at 4.27 Å, all at 7.57 Å and half at 8.78 Å", "energy_meV_per_magnetic_atom": -0.1}, {"order": "spins opposed in none of the Ce–Ce pairs at 4.27 Å, none at 7.57 Å and all at 8.78 Å", "energy_meV_per_magnetic_atom": -0.1}, {"order": "parallel spins", "energy_meV_per_magnetic_atom": 0}]}, "structure": {"cell": {"a": 4.265, "b": 7.574, "c": 15.265}, "sites": [["Na", "2a", 0, 0, 0], ["Na", "8l", 0, 0.2309, 0.3239], ["Ce", "2d", 0.5, 0, 0.5], ["S", "4h", 0, 0.2531, 0.5], ["S", "4j", 0.5, 0, 0.3055]], "relaxed_in": "r²SCAN+rVV10", "starting_structure": "a calculated one from the Alexandria database"}, "ground_state": {"method": "r²SCAN+rVV10", "program": "dft", "energy_above_hull_meV_per_atom": 51}, "notes_on_the_results": {"notes": ["By their coarse meshes of k-points, the list's energies can be several meV off.", "The lowest orders that were compared lie within 1 meV per magnetic atom of each other, so in this method the crystal would order only below about 10 K, if at all, unless other pairs of spins couple more strongly.", "The magnetic order is undecided, since the lowest states are too close to rank with confidence. One of them has opposed spins and no net moment, and the values are for another.", "No state is clearly lower than this one, of those found from six collinear starts. The list's distances and energies, per Ce, are from rougher runs with fewer k-points, on the structure relaxed from parallel spins. With the full k-points, and relaxed only where that promised a gain, the best other state lies 0.2 meV per Ce lower. That is so slight that parallel spins are shown by convention. The gap depends on the order: in r²SCAN+rVV10 and on the same k-points, another state, with opposed spins and no net moment, has a gap that is 0.08 eV wider. The list leaves out the state without moments, which lies at +679.", "Beside the open 4f shell of trivalent Ce, the gap in r²SCAN+rVV10 usually opens at the 4f levels, and one of this size was typically a third of HSE06's in our tests."]}}